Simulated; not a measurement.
{"material": "amorphous ZrO₂", "defect": "Y in place of Zr", "method": "These results are calculated by density functional theory, in the hybrid HSE06 unless a key names another functional. The film is modelled by 6 periodic cells, with no surface, which were chosen from 12 for a low energy and a wide gap. First the learned potential PET-MAD-S 1.6 quenched them from the melt at about 70 K/ps, with springs to keep hot anions from pairing. r²SCAN then aged each by keeping whichever of over 100 local disturbances lowered it, and r²SCAN+rVV10 relaxed it to zero stress. Plain r²SCAN then relaxed its atoms once more. Each site is a random Zr atom of a cell. The film only relaxes about the defect, and isn't melted or annealed with it, so an impurity that was there during growth may be bonded otherwise. Our plane-wave PAW DFT code relaxed each charge at fixed volume and spin, first in r²SCAN (500 eV) from distorted starts and from the neighbouring charges' structures, and then in HSE06 (450 eV) from the best of those, at Γ. Spin–orbit coupling and zero-point motion are left out. Charged cells have Kumagai and Oba's correction, and vertical levels that of Gake et al., both in our own code, with the film's dielectric constants from perturbation theory in r²SCAN, at Γ in one to three of its cells.", "known_error": "In our tests, mostly on vacancies, H and main-group guests in oxides and nitrides, a site's thermodynamic level in HSE06 moved by 0.05 eV in VASP at the same structures (root mean square), by 0.2 in a cell four times as large, and by 0.2 with 60% more starts, which moved a mean of six sites by 0.1. Most hardly moved, and a few by 1 eV or more. Those starts moved HSE06's vertical levels by 0.4 eV, and formation energies in both HSE06 and r²SCAN by 0.2, apart from two sites in Si₃N₄. Where we compared them, HSE06's gaps of such cells lay from about 1.5 eV under measured ones (SiO₂ and AlN) to about 1 over (Nb₂O₅), so whether a level near an edge is in a real film's gap isn't settled.", "check_against_measurements": "In HSE06, eleven vertical levels in amorphous oxides were 0.9 eV from measured absorption, photoemission and detrapping energies (root mean square), which misses our bar of 0.6, though an absorption also has the attraction that these leave out. The error in a change was 1.2 eV, against 2.1 for predicting none. HSE06's thermodynamic levels in two silicate glasses failed against redox potentials in melts: under 80% of pairs were in order, and changes were worse than predicting none. A melt compensates each charge and these cells don't, and the errors follow the defect's charge, by about 1 eV for each unit.", "definitions": "A level is the Fermi level at which two relaxed charges are equal in energy, whatever barrier lies between them. A vertical level keeps the atoms of its first charge, and has no attraction between electron and hole. Each method's edges are its own highest filled and lowest empty levels of the same cell with nothing added. They can be tail states, and they and the film's own traps can lie on the miscoordinated atoms that a fast quench leaves. U is the level at which a charge gains an electron less that at which it loses one. It is given only at sites where every carrier is on or beside the defect, and the spin on the Y changes in both steps with no bond between anions made or broken, so its mean needn't be the difference of the mean levels. A carrier counts as spread if under about half of it lies in a sphere of 15 atoms' volume. So small a cell can't hold a shallow, hydrogen-like state. A state with no unpaired electron is spin-restricted. Each method has its own state of each charge, which is the lowest that it found, except that one with a spread carrier has to be 0.7 eV lower to count, and one with a carrier trapped elsewhere 0.5 eV. Charges that weren't tried can be lower, as the film itself can trap further carriers. A bond is any contact within 0.45 Å of the covalent radii's sum that no third atom bridges at over 80°. Formation energies have the Fermi level at the method's own valence edge, and exchange atoms with hcp Y and ω-Zr. They leave out what the glass itself gained, where undoing the defect shows a gain. If the Y held all the change, its formal valence would be the charge plus 4. An atom's spin or share is that in its Voronoi cell.", "charges_tried": ["0", "−1"], "site": "2 of 6", "place_angstrom": [5.48, 7.71, 4.08], "bonds_of_the_Zr_that_was_there_in_r2scan": "O at 2.10, O at 2.10, O at 2.13, O at 2.15, O at 2.22, O at 2.25, O at 2.37 Å", "the_host_cells_atoms_by_number_of_bonds_in_r2scan": {"O": {"2": 3, "3": 43, "4": 26}, "Zr": {"5": 1, "6": 15, "7": 16, "8": 4}}, "structure_before_relaxing_made_from_the_r2scan_host": {"lattice_angstrom": [[10.861, 0.151, -0.11], [0.15, 10.76, 0.045], [-0.113, 0.045, 11.464]], "positions_angstrom": {"O1": [0.73, 4.31, 7.29], "O2": [6.19, 6.11, 2.67], "O3": [8.78, 1.59, 7.95], "O4": [4.35, 8.71, 2.46], "O5": [4.2, 3.57, 3.59], "O6": [9.13, 3.8, 9.23], "O7": [7.6, 9.47, 9.8], "O8": [1.07, 7.69, 3.89], "O9": [5.86, 8.81, 6.15], "O10": [7.68, 1.45, 10.52], "O11": [7.83, 4.8, 4.19], "O12": [6.76, 4.52, 10.33], "O13": [4.13, 9.44, 11.27], "O14": [4.54, 1.29, 11.32], "O15": [1.92, 7.58, 10.97], "O16": [0.41, 2.26, 9.18], "O17": [2.06, 2.89, 0.31], "O18": [6.11, 3.83, 1.19], "O19": [1.89, 5.22, 5.14], "O20": [6.24, 3.5, 5.52], "O21": [0.19, 0.56, 0.43], "O22": [4.6, 7.07, 7.99], "O23": [7.41, 7.14, 4.8], "O24": [0.77, 10.2, 3.79], "O25": [3.66, 10.44, 4.67], "O26": [0.07, 10.2, 6.84], "O27": [3.08, 10.4, 7.68], "O28": [3.69, 4.33, 6.91], "O29": [3.76, 1.9, 5.94], "O30": [10.2, -0.07, 9.42], "O31": [2.92, 2.02, 8.66], "O32": [1.68, 2.32, 4.25], "O33": [6.6, 6.89, 9.81], "O34": [0.8, 1.76, 6.66], "O35": [5.22, 6.02, 5.3], "O36": [10.17, 5.62, 4.28], "O37": [10.24, 1.79, 2.98], "O38": [8.07, 9.63, 7.39], "O39": [2.84, 6.3, 2.16], "O40": [9.06, 10.29, 1.9], "O41": [8.75, 6.04, 10.92], "O42": [6.71, 9.46, 3.83], "O43": [2.85, 5.44, 9.22], "O44": [2.15, 10.86, 10.16], "O45": [7.63, 2.49, 3.04], "O46": [9.8, 7.99, 6.16], "O47": [0.65, 5.04, 10.47], "O48": [8.58, 4.92, 1.79], "O49": [0.96, 8.74, 9.03], "O50": [7.55, 6.92, 7.42], "O51": [1.6, 6.89, 7.17], "O52": [6.26, 4.65, 7.89], "O53": [5.37, 1.07, 2.92], "O54": [9.03, 4.99, 6.86], "O55": [10.57, 6.73, 1.85], "O56": [10.1, 6.87, 8.51], "O57": [10.09, 3.06, 0.39], "O58": [6.09, 0.96, 6.67], "O59": [9.24, 8.35, 3.64], "O60": [0.41, 4.04, 2.4], "O61": [6.71, 10.44, 1.16], "O62": [7.72, 7.58, 1.28], "O63": [10.16, 8.82, 0.2], "O64": [8.83, 10.87, 4.72], "O65": [4.8, 6.33, 11.43], "O66": [9.67, 2.81, 5.3], "O67": [4.3, 3.73, 10.22], "O68": [3.55, 7.81, 4.91], "O69": [1.77, 8.99, 1.58], "O70": [2.76, 0.76, 2.15], "O71": [5.67, 1.89, 8.96], "O72": [5.43, 10.08, 8.53], "Zr73": [6.92, 5.76, 0.53], "Zr74": [2.1, 3.29, 6.04], "Zr75": [3.45, 6.35, 6.39], "Zr76": [9.7, 1.86, 10.3], "Zr77": [2.2, 3.52, 9.95], "Zr78": [5.98, 2.73, 10.94], "Zr79": [10.01, 8.99, 7.95], "Zr80": [4.66, 10.47, 6.44], "Zr81": [8.51, 6.56, 3.11], "Zr82": [-0.11, 6.03, 6.3], "Zr83": [7.44, 0.43, 2.96], "Zr84": [0.94, 1.93, 1.68], "Zr85": [8.24, 5.58, 8.99], "Zr86": [4.92, 5.52, 9.45], "Zr87": [8.14, 9.26, 0.3], "Zr88": [8.09, 9.03, 5.37], "Zr89": [9.41, 3.56, 3.41], "Zr90": [4.7, 10.61, 1.38], "Zr91": [6.38, 8.25, 8.31], "Zr92": [7.22, 0.53, 8.55], "Zr93": [1.25, 6.65, 9.27], "Zr94": [5.25, 2.88, 7.09], "Zr95": [7.05, 5.39, 6.02], "Zr96": [2.51, 9.1, 3.61], "Zr97": [10.63, 8.91, 2.32], "Zr98": [10.33, 5.08, 0.46], "Zr99": [10.6, 0.93, 4.9], "Zr100": [3.9, 0.38, 9.58], "Zr101": [9.94, 3.18, 7.4], "Zr102": [0.9, 9.53, 11.03], "Zr103": [3.56, 7.54, 0.77], "Zr104": [1.12, 0.43, 8.23], "Zr105": [6.09, 3.96, 3.24], "Zr106": [1.28, 5.77, 3.23], "Zr107": [3.61, 1.68, 3.81], "Y108": [5.48, 7.71, 4.08]}}, "gap_in_hse06_ev": 5.35, "gap_in_r2scan_ev": 4.2, "levels": [{"charges": "0/−1", "above_valence_edge_in_hse06_ev": 0.84, "below_conduction_edge_in_hse06_ev": 4.51, "above_valence_edge_in_r2scan_ev": 0.2, "notes_on_hse06": ["Here a carrier lies mainly on the film's atoms beyond the defect's first neighbours at charge 0, in a trap that the film has anyway or that the defect made."]}], "states_in_hse06": [{"charge": "0", "unpaired_electrons": 1, "carriers": "some trapped elsewhere in the film", "lowest_of_the_charges_tried_at_fermi_levels": "below 0.84 eV", "formation_energy_in_r2scan_ev": 1.9, "bonds_of_the_added_Y": "O at 2.23, O at 2.24, O at 2.25, O at 2.29, O at 2.31, O at 2.38, O at 2.53 Å", "atoms_with_most_spin": [{"atom": "O20", "spin": 0.87, "from_the_added_atom_angstrom": 4.5, "bonds": "Zr at 2.23, Zr at 2.28, Zr at 2.40 Å"}], "other_minima": [{"uncorrected_energy_over_this_in_hse06_ev": 0.21, "unpaired_electrons": 1}], "unpaired_electrons_tried_in_either_method": [1], "starts": {"HSE06": 3, "r²SCAN": 10}, "largest_force_ev_per_angstrom": 0.032, "relaxed_positions_of_atoms_that_moved_over_0.15_angstrom": {"O2": [6.3, 5.98, 2.61], "O4": [4.24, 8.8, 2.39], "O20": [5.99, 3.43, 5.49], "O32": [1.75, 2.45, 4.18], "O68": [3.42, 7.84, 5.0], "Zr94": [4.95, 2.83, 7.37]}}, {"charge": "−1", "unpaired_electrons": 0, "lowest_of_the_charges_tried_at_fermi_levels": "above 0.84 eV", "formation_energy_in_r2scan_ev": 2.1, "correction_included_in_hse06_ev": 0.07, "bonds_of_the_added_Y": "O at 2.20, O at 2.23, O at 2.25, O at 2.29, O at 2.31, O at 2.40, O at 2.52 Å", "unpaired_electrons_tried_in_either_method": [0], "starts": {"HSE06": 2, "r²SCAN": 7}, "largest_force_ev_per_angstrom": 0.035, "relaxed_positions_of_atoms_that_moved_over_0.15_angstrom": {"O2": [6.29, 5.95, 2.61], "O4": [4.24, 8.8, 2.39], "O32": [1.77, 2.45, 4.24], "O68": [3.41, 7.84, 4.99]}}]}